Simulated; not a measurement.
{"formula": "Cu2Ga2TeSe3", "space_group": "C2", "property": "electronic permittivity and Born charges", "method": {"name": "HSE06 perturbation theory, with the ions held, on the structure from r²SCAN", "program": "dft", "known_error": "In our tests of HSE06 on 19 crystals without moments, the electronic permittivity was typically 2% from the measured one, and at worst 35% too low."}, "notes": ["The structure's stability wasn't tested in HSE06.", "The values leave out spin–orbit coupling.", "The remaining notes are on the crystal's structure and ground state.", "r²SCAN puts Cu's and Ag's filled d levels too high, so such a compound's gap is typically 0.6 to 1.1 eV too narrow, and can close."], "caution": "Some of these results are doubtful; see the notes after them.", "values": {"electronic_permittivity": null, "refractive_index": null, "principal_refractive_indices": null, "birefringence": null, "reflectance_below_the_gap": null, "electronic_polarisability_Å3_per_formula_unit": null, "electronic_permittivity_tensor": null, "born_charges_e": null}, "structure": {"cell": {"a": 12.649, "b": 5.708, "c": 5.725, "beta": 116.44}, "sites": [["Cu", "4c", 0.1316, 0, 0.8687], ["Ga", "4c", 0.1282, 0.5234, 0.3879], ["Te", "2a", 0, 0.2505, 0], ["Se", "2b", 0, 0.77, 0.5], ["Se", "4c", 0.2498, 0.2641, 0.7513]], "relaxed_in": "r²SCAN", "starting_structure": "a calculated one from the Open Quantum Materials Database"}, "ground_state": {"method": "r²SCAN", "program": "dft", "energy_above_hull_meV_per_atom": 14, "magnetic_order": "none"}, "notes_on_the_results": {"notes": ["The numbers that follow are only as calculated, and are too unsure to count as results. The response to a field didn't converge with the k-points of our usual mesh, and no finer one was run.", "Electronic permittivity ε∞, with the ions held: 7.77 along b, and from 7.86 to 7.96 in the plane of a and c, with a mean of 7.86. Well below the gap and above the vibrations, the mean gives a refractive index of 2.804, and the birefringence is 0.033.", "Born charges in e, as means over directions: Cu +0.88, Ga +2.68, Te −1.38 (principal values −1.96, −1.14 and −1.03), Se1 −1.94 (principal values −2.73, −1.64 and −1.45), Se2 −1.91 (principal values −2.62, −1.72 and −1.38).", "Where the gap without exact exchange is narrow or closed, as it is here, HSE06's electronic permittivity can be far off."]}, "run_times": {"this_property": ["HSE06 single point (8 atoms, 48 k-points): 62 s on 16 vCPUs (AMD EPYC).", "HSE06 DFPT permittivity and Born charges with their ground state (8 atoms, 48 k-points): 22 min on 16 vCPUs (Intel Xeon).", "Together these used 6.3 vCPU-hours."]}}